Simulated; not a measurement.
{"formula": "Ta2C", "space_group": "P-3m1", "property": "relaxed structure and ground state", "method": {"name": "MS2", "program": "VASP 6.6.1", "in_general": "The crystal is relaxed with density functional theory in VASP, a plane-wave PAW code, using MS2, a meta-GGA functional, with spin. DFT starts from a learned potential's guess (PET-MAD or PET-OMat) where that lies near the starting structure, and from the starting structure too where the guess goes far. A few collinear magnetic orders are tried wherever a moment survives, and the relaxation keeps the starting symmetry unless such an order lowers it. All this is at 0 K, for perfectly ordered crystals, without zero-point energy, spin–orbit coupling, a Hubbard U or long-range dispersion forces. VASP gives the energies, forces and stresses, and our own optimiser moves the atoms and the cell, with the stress corrected for the finite cutoff. In our tests, runs on one structure settled in states up to 0.17 eV per atom apart, and volumes were up to 8% too small."}, "values": {"volume_Å3_per_atom": 13.6, "density_g_per_cm3": 15.22, "formation_energy_eV_per_atom": -0.586, "band_gap_eV": 0.0, "magnetic_order": "none"}, "structure": {"cell": {"a": 3.094, "c": 4.92}, "sites": [["Ta", "2d", "1/3", "2/3", 0.254], ["C", "1a", 0, 0, 0]], "relaxed_in": "MS2", "starting_structure": "a measured one from the Crystallography Open Database", "before_relaxation": {"space_group": "P-3m1", "cell": {"a": 3.106, "c": 4.946}, "sites": [["Ta", "2d", "1/3", "2/3", 0.252], ["C", "1a", 0, 0, 0]]}}, "measured": ["Measured at an unlisted temperature: a = 3.106 Å and c = 4.946 Å (Zeitschrift für Kristallographie - New Crystal Structures 216, 329, 2001; COD 8101059). The relaxed volume is 1.3% smaller. In the measured cell, the relaxed fractional coordinates put every atom within 0.01 Å of its measured place."], "notes_on_the_results": {"notes": ["Relaxed Ta₂C: space group P-3m1, 3 atoms in the primitive cell, 13.60 Å³ per atom, 15.22 g/cm³", "Neighbours: Ta has 3 C at 2.18 Å and 12 Ta (3 at 3.01, 3 at 3.07 and 6 at 3.09 Å). C has 6 Ta at 2.18 Å [CTa₆ octahedron].", "Formation energy: −0.586 eV per atom, from bcc Ta (space group Im-3m) and graphite (space group P6_3/mmc).", "Magnetism: no moments. No lower state came from starting with parallel spins.", "Band gap (MS2): none, so it is a metal. Its electrons could fill whole bands, but these overlap the next by at least 0.82 eV. The density of states at the Fermi level, averaged over about 0.1 eV, is 0.22 per eV per atom."]}, "run_times": {"this_calculation": ["VASP, MS2 single point, 3 runs (3 atoms, light settings): from 33 s (700 k-points) to 69 s (700 k-points, spin-polarised) on 4 vCPUs (AMD EPYC), summing to 2.4 min.", "The learned potential PET-OMat, finite-difference Hessian to precondition DFT's relaxation, 2 runs (3 atoms): 6 to 8 s each on 4 vCPUs.", "VASP, MS2 relaxation (3 atoms, 576 k-points, 3 steps): 2.8 min on 4 vCPUs (AMD EPYC).", "VASP, MS2 relaxation (3 atoms, 3,179 k-points, 4 steps): 3.0 min on 16 vCPUs (AMD EPYC).", "VASP, MS2 single point with band energies (3 atoms, 1,352 k-points, bands at 349 k-points): 3.4 min on 4 vCPUs (AMD EPYC).", "Together these used 83 vCPU-minutes."]}}